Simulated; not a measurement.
{"material": "amorphous Er₀.₅Si₀.₅O₁.₂₇N₀.₃₂ on monolayer MoS₂", "family": "amorphous insulators on monolayer channels", "design": {"channel": "MoS2", "host": "Er", "guest": "Si", "share": 0.5, "nitrogen": 0.2}, "what": "one periodic stack of amorphous Er₀.₅Si₀.₅O₁.₂₇N₀.₃₂ and monolayer MoS₂, with two interfaces", "formula": "Er23Mo12H8N15O62S24Si23", "method": "A stack is periodic, with one perfect trigonal prismatic sheet of 12 formula units between the two faces of a film of the insulator. The film was melted and quenched alone by the learned potential PET-MAD, with every mass set to 25 u, and four hydrogens on each face, which extra anions balance (two H₂O in an oxide). Restraints kept it within 21 Å, the anions apart, and each hydrogen on an anion near its face. That potential, with D3's dispersion, laid the sheet on the film and set the stack's height. Then r²SCAN+rVV10 relaxed its atoms for up to about eight steps at Γ, and r²SCAN at one other k-point lined up the sheet and the film's middle by the potentials at their atoms. The insulator's edges are medians over 6 cells of the glass alone, which PET-MAD quenched and r²SCAN relaxed. They are from PBE0 with 1/ε∞ of exact exchange, in one snapshot of PET-MAD's zero-point and 300 K vibrations. The sheet is cut from the 2H crystal, as r²SCAN+rVV10 relaxes that. Its edges are the free sheet's in HSE06, each moved as spin–orbit coupling moves r²SCAN's. The code is our DFT code, but for the crystal, the spin–orbit shifts and the glass's ε∞, which are VASP's.", "check_against_measurements": {"summary": "This method failed its check, against 20 barriers for holes by photoemission on MoS₂ and WS₂ of one or more layers. A change of insulator was 1.31 eV off (root mean square), where 0.5 was allowed and predicting no change gives 1.28. The values were 1.0 eV off, and the worst, one each of TiO₂ and ZnO, 2.5 eV. Three changes of channel on silica were 0.95 eV off, against 0.57. Six conduction edges by internal photoemission were from 0.4 eV too low to 1.4 eV too high. These figures are from before hydrogen was tethered to the anions in the melt. The channel's gap, which the barrier for electrons subtracts, is unchecked, as are the density, the permittivity and the bonds.", "properties": {}}, "known_limit": "Where our DFT code holds a lanthanide's 4f shell in the core, it uses pslibrary's PAW files with an added f projector. That projector was set by agreement with VASP, so a repeat in VASP isn't wholly independent.", "caveats": ["The barriers rest on the dipoles of the film's faces, which the potential and the assumed amount of hydrogen set, and the standard errors leave that out. The potential feels no long-range field, and nothing keeps a film unpolarised. So a stack's barriers are for the film's middle, between faces whose own can differ by 2 eV. An insulator that is grown on a sheet may meet it quite differently, and its screening of the sheet's gap isn't included.", "A stack has a gap if r²SCAN gives it over 0.3 eV at its one k-point. The others are averaged in, and the mean is unsound if they are the majority.", "The learned potential treated Er as Y. DFT has Er with its 4f shell in the core, so the edges leave out any 4f levels.", "By our own rule, a cell is partly crystallised if its cations' strongest Bragg peak is over half a perfect crystal's. Glassy ones have 0.15 to 0.4 of it, and some lie between.", "The hybrid's gaps of these glasses can miss those of real films by about 2 eV either way. Silica's is 9.9 eV against a measured 8.9 (Afanas'ev and Stesmans, 2000).", "The quick quench leaves defects in some films, such as molecules of water, or silicon with under four anions."], "against_photoemission": "This very pair wasn't compared. In the check's SiO₂ on monolayer MoS₂, the insulator's conduction edge over the channel's valence edge is 1.41 eV above one group's measured value. In the check's SiO₂ on multilayer MoS₂, the insulator's conduction edge over the channel's valence edge is 0.97 eV above one group's measured value. Nitrogen moves the valence edge, and this design may miss by another amount.", "this_stack": {"electron_barrier_ev": 2.593, "hole_barrier_ev": 0.989, "r2scan_gap_at_one_k_point_ev": 0.799}, "mean_of_all_stacks": {"electron_barrier_ev": 2.751, "hole_barrier_ev": 0.829, "percent_with_a_gap": 93.75}, "partly_crystallised": false, "strongest_bragg_peak_of_the_cations": 0.251, "closest_pair_across_without_hydrogen": {"atoms": "S–O", "angstrom": 2.94}, "hydrogens_on_no_anion": 0, "oxygens_with_two_or_more_hydrogens": 0, "silicons_with_under_four_anions": 0, "quench_ps": 14.7, "structure_from_learned_potential": {"lattice_angstrom": [[11.0, 0.0, 0.0], [-5.5, 9.526, 0.0], [0.0, 0.0, 24.987]], "sites_fractional": [["Mo", 0.1891, 0.6883, 0.0618], ["S", 0.8564, 0.3536, 0.9976], ["S", 0.855, 0.355, 0.1225], ["Mo", 0.355, 0.0208, 0.0614], ["S", 0.0241, 0.6902, 0.9994], ["S", 0.02, 0.6865, 0.1236], ["Mo", 0.1876, 0.1866, 0.0617], ["S", 0.8576, 0.8558, 0.9986], ["S", 0.8543, 0.8542, 0.1233], ["Mo", 0.3556, 0.5232, 0.061], ["S", 0.0237, 0.1875, 0.9994], ["S", 0.0211, 0.188, 0.1236], ["Mo", 0.522, 0.8552, 0.0605], ["S", 0.1886, 0.5222, 0.9989], ["S", 0.1889, 0.5211, 0.1235], ["Mo", 0.524, 0.3557, 0.0608], ["S", 0.1879, 0.0204, 0.9996], ["S", 0.1886, 0.0212, 0.1242], ["Mo", 0.6904, 0.6888, 0.0601], ["S", 0.3552, 0.3558, 0.0001], ["S", 0.3551, 0.3552, 0.1221], ["Mo", 0.8557, 0.0209, 0.061], ["S", 0.5219, 0.6885, 0.9983], ["S", 0.5239, 0.6899, 0.1225], ["Mo", 0.6894, 0.1885, 0.0601], ["S", 0.354, 0.8542, 0.999], ["S", 0.3568, 0.8555, 0.1236], ["Mo", 0.8571, 0.5207, 0.0596], ["S", 0.5205, 0.1884, 0.9987], ["S", 0.5237, 0.1893, 0.1228], ["Mo", 0.0218, 0.8547, 0.0618], ["S", 0.6898, 0.5216, 0.998], ["S", 0.6943, 0.5231, 0.121], ["Mo", 0.022, 0.3544, 0.0608], ["S", 0.6896, 0.0216, 0.9982], ["S", 0.6884, 0.0221, 0.1226], ["Si", 0.3442, 0.9848, 0.6633], ["Si", 0.9057, 0.4111, 0.6067], ["O", 0.8257, 0.323, 0.7279], ["Er", 0.9498, 0.1542, 0.3672], ["Si", 0.8942, 0.7743, 0.8104], ["N", 0.9955, 0.6188, 0.343], ["O", 0.9458, 0.8577, 0.4628], ["Si", 0.8469, 0.457, 0.6927], ["N", 0.9961, 0.2234, 0.7895], ["Er", 0.003, 0.2851, 0.5226], ["O", 0.5953, 0.6882, 0.6728], ["Er", 0.408, 0.205, 0.4767], ["Si", 0.1721, 0.9648, 0.7608], ["Er", 0.7418, 0.8113, 0.4266], ["O", 0.578, 0.4043, 0.8703], ["Er", 0.526, 0.2745, 0.619], ["O", 0.0418, 0.0527, 0.5428], ["O", 0.4985, 0.0293, 0.8961], ["N", 0.7516, 0.9649, 0.7047], ["N", 0.0858, 0.8315, 0.5614], ["O", 0.7036, 0.9804, 0.3974], ["O", 0.4897, 0.4734, 0.3116], ["O", 0.9311, 0.2773, 0.6078], ["Er", 0.0962, 0.842, 0.3925], ["Er", 0.9625, 0.6595, 0.2584], ["N", 0.7271, 0.1655, 0.8312], ["N", 0.0666, 0.5023, 0.2629], ["O", 0.8804, 0.6208, 0.8253], ["O", 0.6418, 0.8842, 0.8635], ["N", 0.2164, 0.5264, 0.362], ["O", 0.1776, 0.8443, 0.2507], ["Er", 0.2034, 0.6614, 0.7005], ["N", 0.9976, 0.5316, 0.6554], ["O", 0.9486, 0.1967, 0.8923], ["O", 0.7149, 0.6084, 0.3774], ["Si", 0.6894, 0.7859, 0.5422], ["N", 0.362, 0.7255, 0.4471], ["O", 0.4228, 0.2427, 0.2589], ["Si", 0.5455, 0.4021, 0.2629], ["Er", 0.6131, 0.9799, 0.3234], ["O", 0.708, 0.4555, 0.2797], ["O", 0.1935, 0.0501, 0.4545], ["O", 0.0233, 0.9676, 0.6442], ["O", 0.7582, 0.1946, 0.497], ["Er", 0.4325, 0.1677, 0.8592], ["Si", 0.4608, 0.5378, 0.6881], ["O", 0.0839, 0.6941, 0.4567], ["Er", 0.6342, 0.4781, 0.7875], ["O", 0.4963, 0.6366, 0.3839], ["Si", 0.3607, 0.6779, 0.3809], ["O", 0.278, 0.2293, 0.8862], ["O", 0.1463, 0.2374, 0.6539], ["O", 0.0097, 0.1421, 0.4526], ["O", 0.6551, 0.6551, 0.4986], ["O", 0.5083, 0.9408, 0.7986], ["O", 0.2952, 0.5146, 0.672], ["Si", 0.7463, 0.3347, 0.5064], ["O", 0.6793, 0.762, 0.3053], ["O", 0.0062, 0.8381, 0.7583], ["O", 0.7569, 0.4285, 0.4544], ["O", 0.5202, 0.2507, 0.7767], ["O", 0.7458, 0.7282, 0.7794], ["O", 0.5152, 0.0673, 0.6655], ["O", 0.594, 0.1647, 0.3384], ["O", 0.2947, 0.8422, 0.6271], ["O", 0.4285, 0.7775, 0.71], ["Si", 0.1961, 0.6482, 0.4765], ["Si", 0.1711, 0.1051, 0.6649], ["O", 0.2327, 0.7018, 0.5396], ["N", 0.5351, 0.7677, 0.5635], ["N", 0.8898, 0.4513, 0.5433], ["Er", 0.9355, 0.1927, 0.7074], ["O", 0.9433, 0.8564, 0.2627], ["Si", 0.601, 0.6179, 0.3409], ["Si", 0.8492, 0.8892, 0.3021], ["Er", 0.5634, 0.873, 0.6436], ["O", 0.1255, 0.693, 0.8708], ["Si", 0.4473, 0.1183, 0.3722], ["Er", 0.3918, 0.5622, 0.5115], ["N", 0.2886, 0.0004, 0.3478], ["N", 0.3043, 0.0998, 0.6369], ["O", 0.2593, 0.9153, 0.7203], ["O", 0.1454, 0.4816, 0.4817], ["Si", 0.0629, 0.5057, 0.3362], ["Si", 0.0131, 0.5811, 0.8284], ["O", 0.4778, 0.0722, 0.4319], ["O", 0.9467, 0.4215, 0.8471], ["O", 0.3845, 0.9825, 0.5355], ["Si", 0.2729, 0.388, 0.6285], ["Er", 0.7597, 0.4197, 0.3658], ["Si", 0.5991, 0.0116, 0.8545], ["Si", 0.905, 0.2539, 0.8392], ["O", 0.2284, 0.0186, 0.8186], ["Si", 0.9957, 0.9089, 0.5803], ["Er", 0.5854, 0.8023, 0.7683], ["O", 0.5919, 0.2915, 0.5356], ["O", 0.4593, 0.2707, 0.389], ["Er", 0.0654, 0.1193, 0.8502], ["Si", 0.2468, 0.8488, 0.5618], ["Si", 0.0476, 0.0272, 0.4774], ["O", 0.9204, 0.9112, 0.362], ["O", 0.5575, 0.5034, 0.2132], ["O", 0.7771, 0.5459, 0.714], ["O", 0.1503, 0.1978, 0.3339], ["O", 0.1638, 0.0918, 0.7294], ["O", 0.7475, 0.3647, 0.6378], ["N", 0.8215, 0.7907, 0.5823], ["O", 0.4754, 0.5269, 0.752], ["Er", 0.5585, 0.9645, 0.4839], ["Er", 0.8191, 0.7936, 0.6867], ["Er", 0.3165, 0.3678, 0.3791], ["O", 0.2302, 0.4013, 0.5689], ["O", 0.8303, 0.026, 0.293], ["O", 0.9291, 0.347, 0.3533], ["Er", 0.621, 0.1391, 0.7515], ["O", 0.7436, 0.9212, 0.5003], ["Er", 0.2167, 0.0664, 0.2794], ["N", 0.4354, 0.4102, 0.6421], ["O", 0.4173, 0.8015, 0.3371], ["O", 0.9293, 0.8884, 0.8546], ["O", 0.3598, 0.377, 0.4657], ["Er", 0.8959, 0.655, 0.5125], ["O", 0.0869, 0.6125, 0.7711], ["H", 0.472, 0.4732, 0.1933], ["H", 0.1666, 0.5501, 0.2486], ["H", 0.2471, 0.8371, 0.2721], ["H", 0.0184, 0.405, 0.2462], ["H", 0.3155, 0.3165, 0.9053], ["H", 0.6259, 0.4479, 0.9031], ["H", 0.0971, 0.6894, 0.9075], ["H", 0.7285, 0.906, 0.8812]]}, "structure_after_r2scan": {"lattice_angstrom": [[11.0, 0.0, 0.0], [-5.5, 9.526, 0.0], [0.0, 0.0, 24.987]], "sites_fractional": [["Mo", 0.2671, 0.6918, 0.0525], ["S", 0.9339, 0.3588, 0.9889], ["S", 0.9338, 0.3583, 0.1144], ["Mo", 0.4337, 0.0256, 0.0517], ["S", 0.1008, 0.6921, 0.99], ["S", 0.0993, 0.6923, 0.1147], ["Mo", 0.2651, 0.1903, 0.0514], ["S", 0.9331, 0.8587, 0.989], ["S", 0.9337, 0.8589, 0.1141], ["Mo", 0.4337, 0.5261, 0.0518], ["S", 0.0993, 0.191, 0.989], ["S", 0.0993, 0.1911, 0.1142], ["Mo", 0.6, 0.8588, 0.0518], ["S", 0.267, 0.5258, 0.9892], ["S", 0.2668, 0.5245, 0.1147], ["Mo", 0.6015, 0.3593, 0.0526], ["S", 0.2676, 0.0254, 0.9884], ["S", 0.2663, 0.0251, 0.1143], ["Mo", 0.7673, 0.6923, 0.0518], ["S", 0.4341, 0.3588, 0.99], ["S", 0.4309, 0.3559, 0.1131], ["Mo", 0.9328, 0.0251, 0.0516], ["S", 0.6005, 0.6922, 0.989], ["S", 0.6012, 0.6932, 0.1141], ["Mo", 0.7675, 0.1926, 0.0516], ["S", 0.4327, 0.8577, 0.9897], ["S", 0.4339, 0.8593, 0.1145], ["Mo", 0.9336, 0.5247, 0.052], ["S", 0.6011, 0.1938, 0.9897], ["S", 0.6008, 0.1918, 0.1146], ["Mo", 0.1002, 0.8593, 0.0516], ["S", 0.7675, 0.5252, 0.9894], ["S", 0.7686, 0.5264, 0.1148], ["Mo", 0.0999, 0.3582, 0.0516], ["S", 0.766, 0.0254, 0.989], ["S", 0.7668, 0.0256, 0.1142], ["Si", 0.3238, 0.9763, 0.6683], ["Si", 0.882, 0.4128, 0.6077], ["O", 0.8132, 0.3166, 0.7271], ["Er", 0.9276, 0.1548, 0.372], ["Si", 0.8712, 0.7739, 0.8119], ["N", 0.9589, 0.6084, 0.3494], ["O", 0.9573, 0.8841, 0.4623], ["Si", 0.8369, 0.4587, 0.6963], ["N", 0.9738, 0.2196, 0.7875], ["Er", 0.9752, 0.2767, 0.5259], ["O", 0.5779, 0.6838, 0.6752], ["Er", 0.428, 0.2599, 0.4755], ["Si", 0.1516, 0.9568, 0.7648], ["Er", 0.7457, 0.8235, 0.4316], ["O", 0.5649, 0.3985, 0.8686], ["Er", 0.5065, 0.2681, 0.6259], ["O", 0.0158, 0.0579, 0.5481], ["O", 0.4702, 0.0255, 0.8924], ["N", 0.7273, 0.9601, 0.7049], ["N", 0.0749, 0.8443, 0.5653], ["O", 0.6977, 0.9873, 0.402], ["O", 0.4682, 0.485, 0.3139], ["O", 0.9104, 0.2799, 0.6087], ["Er", 0.0646, 0.8265, 0.3916], ["Er", 0.912, 0.6444, 0.2675], ["N", 0.7086, 0.1654, 0.8321], ["N", 0.0237, 0.4942, 0.2669], ["O", 0.8603, 0.6221, 0.8285], ["O", 0.6185, 0.8821, 0.8623], ["N", 0.188, 0.5266, 0.364], ["O", 0.1169, 0.8462, 0.267], ["Er", 0.1829, 0.6534, 0.6998], ["N", 0.9795, 0.5345, 0.6548], ["O", 0.9385, 0.1988, 0.8906], ["O", 0.69, 0.6131, 0.3821], ["Si", 0.6722, 0.774, 0.5452], ["N", 0.3246, 0.7217, 0.4519], ["O", 0.3953, 0.2483, 0.265], ["Si", 0.5223, 0.4063, 0.2683], ["Er", 0.5958, 0.977, 0.3305], ["O", 0.682, 0.4508, 0.2865], ["O", 0.2137, 0.1014, 0.4744], ["O", 0.0054, 0.9692, 0.6504], ["O", 0.7351, 0.1884, 0.505], ["Er", 0.4135, 0.1674, 0.8541], ["Si", 0.4412, 0.5329, 0.6884], ["O", 0.0493, 0.6896, 0.4599], ["Er", 0.6125, 0.4769, 0.7866], ["O", 0.4603, 0.6305, 0.3902], ["Si", 0.3307, 0.6775, 0.3861], ["O", 0.2663, 0.2415, 0.8773], ["O", 0.1277, 0.2347, 0.6585], ["O", 0.9989, 0.1498, 0.4555], ["O", 0.6858, 0.6683, 0.4992], ["O", 0.4928, 0.9442, 0.7954], ["O", 0.2759, 0.5119, 0.6715], ["Si", 0.7165, 0.3263, 0.5119], ["O", 0.645, 0.7753, 0.318], ["O", 0.9841, 0.835, 0.7601], ["O", 0.6933, 0.3891, 0.4564], ["O", 0.5048, 0.2497, 0.7736], ["O", 0.7229, 0.7259, 0.7806], ["O", 0.4948, 0.0561, 0.6692], ["O", 0.5691, 0.1572, 0.3439], ["O", 0.267, 0.83, 0.6329], ["O", 0.4078, 0.7674, 0.7104], ["Si", 0.159, 0.6406, 0.4801], ["Si", 0.1554, 0.1041, 0.671], ["O", 0.1911, 0.6853, 0.5444], ["N", 0.5109, 0.7314, 0.5675], ["N", 0.86, 0.4535, 0.5446], ["Er", 0.9136, 0.1875, 0.7059], ["O", 0.8654, 0.8149, 0.2603], ["Si", 0.5724, 0.6238, 0.3487], ["Si", 0.8171, 0.884, 0.3044], ["Er", 0.5393, 0.859, 0.6442], ["O", 0.1256, 0.6991, 0.8545], ["Si", 0.4249, 0.1183, 0.3789], ["Er", 0.348, 0.56, 0.5158], ["N", 0.2625, 0.0022, 0.3576], ["N", 0.2861, 0.0943, 0.643], ["O", 0.2383, 0.9059, 0.7252], ["O", 0.1082, 0.4733, 0.4846], ["Si", 0.0303, 0.4995, 0.3404], ["Si", 0.9887, 0.577, 0.8235], ["O", 0.4632, 0.086, 0.4393], ["O", 0.9296, 0.4221, 0.847], ["O", 0.3801, 0.9558, 0.5443], ["Si", 0.2518, 0.3817, 0.6297], ["Er", 0.7246, 0.4056, 0.3706], ["Si", 0.5772, 0.0105, 0.8529], ["Si", 0.8871, 0.2535, 0.8383], ["O", 0.2068, 0.009, 0.823], ["Si", 0.9805, 0.9174, 0.5857], ["Er", 0.5654, 0.8019, 0.7681], ["O", 0.5658, 0.2819, 0.5443], ["O", 0.4431, 0.2793, 0.3871], ["Er", 0.0501, 0.1226, 0.8462], ["Si", 0.2275, 0.8409, 0.5671], ["Si", 0.0532, 0.0491, 0.4836], ["O", 0.9085, 0.909, 0.3603], ["O", 0.5481, 0.5021, 0.215], ["O", 0.7586, 0.5388, 0.7187], ["O", 0.1294, 0.2043, 0.3401], ["O", 0.1499, 0.0906, 0.7356], ["O", 0.7282, 0.3646, 0.6415], ["N", 0.8071, 0.7968, 0.5886], ["O", 0.4533, 0.5177, 0.7522], ["Er", 0.5368, 0.968, 0.4864], ["Er", 0.7991, 0.7967, 0.6892], ["Er", 0.2957, 0.3788, 0.3817], ["O", 0.2014, 0.3884, 0.5703], ["O", 0.8124, 0.0296, 0.2974], ["O", 0.8983, 0.3396, 0.3582], ["Er", 0.6095, 0.1406, 0.7509], ["O", 0.7115, 0.9106, 0.5045], ["Er", 0.1982, 0.08, 0.2927], ["N", 0.4144, 0.4043, 0.6428], ["O", 0.3969, 0.8082, 0.3453], ["O", 0.9086, 0.8937, 0.8543], ["O", 0.3566, 0.4084, 0.4649], ["Er", 0.8865, 0.6686, 0.5206], ["O", 0.0361, 0.5916, 0.7622], ["H", 0.4665, 0.4804, 0.1941], ["H", 0.1196, 0.5339, 0.2494], ["H", 0.1973, 0.8396, 0.2788], ["H", 0.9655, 0.395, 0.2522], ["H", 0.3108, 0.3339, 0.8926], ["H", 0.633, 0.4346, 0.897], ["H", 0.1244, 0.7122, 0.8925], ["H", 0.7105, 0.9078, 0.8764]]}, "definitions": "The barrier for holes is the channel's valence edge less the insulator's, and that for electrons is the insulator's conduction edge less the channel's. By our own rule, the glass's valence edge passes over one filled level for every 20 anions, which in oxides usually puts it 0.2 to 0.7 eV under the highest, and with nitrogen can put it further. Its conduction edge passes over up to as many empty levels that are spread over fewer than ten atoms.", "run_times": ["r²SCAN and HSE06 on the channel in our DFT code, 2 runs (3 to 12 atoms): 8 to 30 s each on 16 vCPUs (AMD EPYC, Intel Xeon).", "melt, quench and vibrations of the glass with PET-MAD, 6 runs (109 atoms): 1,514 to 2,383 s each on 4 vCPUs (AMD EPYC).", "r²SCAN relaxation of the glass in our DFT code, 6 runs (109 atoms): 130 to 353 s each on 16 vCPUs (AMD EPYC).", "levels of the glass in our DFT code, once with HSE06 and twice with dielectric-dependent PBE0, 6 runs (109 atoms): 195 to 494 s each on 16 vCPUs (AMD EPYC).", "melt and quench of the film with PET-MAD, 16 runs (131 atoms): 1,074 to 2,327 s each on 4 vCPUs (AMD EPYC, Intel Xeon).", "relaxation of the sheet on the film with PET-MAD and D3, 16 runs (167 atoms): 267 to 628 s each on 4 vCPUs (AMD EPYC, Intel Xeon).", "r²SCAN+rVV10 relaxation of the stack in our DFT code, 16 runs (167 atoms): 68 to 155 s each on 16 vCPUs (AMD EPYC, Intel Xeon)."]}